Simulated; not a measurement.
{"formula": "Zn4InGaO7", "space_group": "P6_3/mmc", "property": "barrier to an ion's migration", "of": {"ion": "Zn", "charge": 2, "mechanism": "interstitial", "path": "the easiest"}, "method": {"name": "r²SCAN in a supercell, on paths from nudged elastic bands in the learned potential PET-MAD", "program": "The DFT code, with UPET 0.3.1 and ASE 3.30 for the paths", "known_error": "For insulators' own interstitials we have compared only four barriers with measurements, and plain r²SCAN was 0.2 to 0.4 eV too low for F in three fluorites, and 0.06 for Ag in AgBr."}, "notes": ["The barrier is the least energy, above the lowest form of one isolated interstitial, at which the hops that were found join into an endless path. The energy to make the interstitial, its binding to other defects, and zero-point motion are left out.", "The supercell has 182 atoms and repeats every 8.7 Å, with the crystal's lattice held. The interstitial is made by adding Zn²⁺, against a uniform background charge, so no polaron goes with it.", "The potential's own figures, the hops' lengths and the size corrections come from structures that the learned potential PET-MAD relaxed and DFT didn't. The potential was trained on r²SCAN, and has no notion of charge.", "Each energy has its own size correction, for the strain between the defect and its periodic copies, which the potential finds in a cell of 364 atoms. The nearest copies lie hardly farther off in the larger cell, so it shows only part of the strain.", "The search follows a limited number of forms and hops, and can miss a lower path.", "Fixed settings of the search for hops, unless a run says otherwise: BFGS relaxes the defect's forms to 0.015 eV/Å or for 150 steps, whichever comes first. Each hop is first relaxed halfway along, in up to 5 of the roomiest ways past the atoms in between. Only hops that may bear on a barrier, and a few more, get a band, by one of those ways. Another way gets one only if its middle lies below that band's top, so a lower way can be missed. A band starts with 5 to 9 images between its ends, and has springs of 1 eV/Å² and the improved tangent. FIRE moves it to 0.3 eV/Å or for 25 steps, and then, with its top image climbing and looser limits for the others, to 0.04 eV/Å or for 80 steps. A band that passes a resting place is split there. A top image that hasn't settled is then moved on its own, by BFGS. A hop is given up if its ends relax to other places, if over 0.12 eV/Å is left on its top image, or if an atom jumps over 2.2 Å between images. In a larger cell BFGS relaxes each form and saddle to 0.01 eV/Å or for 110 steps, with a saddle kept from moving along its band. Any band still running 120 minutes into the search is stopped, and so is any relaxation at 180 minutes.", "Fixed settings of DFT's correction of a hop: it takes up to 10 quasi-Newton steps, which start from the potential's force constants and move no atom over 0.2 Å. They end once the next is predicted to change the energy by under 0.02 eV, or 0.06 after the last that is allowed, and that change is added. A saddle whose first forces reach 0.15 eV/Å (rms) is also tested by a step off it, if any step is left.", "The remaining notes are on the crystal's structure and ground state.", "The gap of an oxide of Zn, Cd, In or tetravalent Sn in r²SCAN is often half the real one."], "values": {"barrier_eV": 0.86, "path_crosses_the_crystal": "in the ab plane", "hops_calculated_in_DFT": [{"between": "form A and form B", "length_Å": 1.98, "saddle_above_the_lowest_form_eV": 0.86}], "neighbours_of_the_moving_ion": {"at_the_limiting_saddle": "3 O at 1.87 to 1.97 Å, 1 more O at 2.70 Å and 3 In at 2.74 to 3.12 Å", "nearest_other_atom_there": "Zn at 2.46 Å", "nearest_O_there_had_they_not_moved": "1.83 to 2.08 Å"}, "size_correction_in_the_barrier_eV": 0.0, "by_the_learned_potential_alone": {"barrier_eV": 0.84, "energies_along_the_limiting_hop_without_size_correction_eV": [0.0, 0.2, 0.63, 0.83, 0.74, 0.51, 0.4], "limiting_hop_bows_by_Å": 0.1}}, "structure": {"cell": {"a": 3.279, "c": 32.833}, "sites": [["Zn", "4e", 0, 0, 0.1713], ["Zn", "4f", "1/3", "2/3", 0.0928], ["In", "2a", 0, 0, 0], ["Ga", "2c", "1/3", "2/3", 0.25], ["O", "2b", 0, 0, 0.25], ["O", "4e", 0, 0, 0.1114], ["O", "4f", "1/3", "2/3", 0.0331], ["O", "4f", "1/3", "2/3", 0.19]], "relaxed_in": "r²SCAN", "starting_structure": "a calculated one from the Materials Project"}, "ground_state": {"method": "r²SCAN", "program": "dft", "energy_above_hull_meV_per_atom": 13, "magnetic_order": "none"}, "notes_on_the_results": {"notes": ["As the potential relaxes it, without DFT, the interstitial can rest in several forms. Form A is at (0.00, 0.00, 0.04), with 4 O at 1.94 to 2.06 Å and 1 In at 2.70 Å (1 atom of In has moved 1.2 Å). Form B, which is 0.41 eV higher, is at (0.67, 0.33, 0.06), with 6 O at 2.02 to 2.35 Å and 3 In at 2.97 Å.", "On the potential's interstitial and saddle, r²SCAN found forces of 0.18 eV/Å (rms). Relaxing them in r²SCAN moved atoms by up to 0.08 Å. That took 2 steps for the interstitial and 2 steps for the saddle.", "No barrier is given for all three directions, since the search in the learned potential found no path in all three directions among the hops of up to 6.2 Å that it screened. Longer hops, and paths by way of any but the lowest few resting places, weren't tried.", "In the supercell the potential has 0.83 eV for the saddle that limits its own easiest path, and on the same structures, with no atom moved, a second potential, PET-OMat, has 0.76 eV."]}, "run_times": {"this_property": ["The learned potential PET-MAD, relaxations and nudged elastic bands for an interstitial's hops, then single points of the smaller cell in PET-OMat (183 atoms, at least 1 path, minima and saddles relaxed again with 365 atoms): 13 min on 16 vCPUs (AMD EPYC).", "The learned potential PET-MAD, finite-difference Hessian to precondition DFT's steps, 2 runs (183 atoms): 7.4 to 7.7 min each on 4 vCPUs (AMD EPYC).", "r²SCAN single point, 7 runs (183 atoms, 1 k-point, charged cell): 30 to 58 s each on 16 vCPUs (AMD EPYC), summing to 4.4 min.", "Together these used 5.7 vCPU-hours."]}}